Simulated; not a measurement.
{"formula": "Rh2Pt", "space_group": "P-3m1", "property": "electric field gradients and quadrupole couplings", "method": {"name": "r²SCAN", "program": "dft", "known_error": "These runs use's own PAW data, which differ from the ground state's."}, "notes": ["The gradients are for atoms at rest. Vzz is the tensor's principal value of largest size.", "Spin–orbit coupling is left out, which can move the gradients at and beside Pt. In our tests it moved some heavy elements' by next to nothing, and Bi's in Bi₂Se₃ by over half.", "We haven't compared a gradient at Pt with measurement, so the known error doesn't cover it."], "caution": "Some of these results are doubtful; see the notes after them.", "values": {"sites": {"Rh": {"Vzz_1e21_V_per_m2": 0.26, "asymmetry": 0.0}, "Pt": {"Vzz_1e21_V_per_m2": 3.31, "asymmetry": 0.0, "Vzz_axis": "along c"}}}, "structure": {"cell": {"a": 2.722, "c": 6.666}, "sites": [["Rh", "2d", "1/3", "2/3", 0.3404], ["Pt", "1a", 0, 0, 0]], "relaxed_in": "r²SCAN", "starting_structure": "a calculated one from the Alexandria database"}, "ground_state": {"method": "r²SCAN", "program": "dft", "energy_above_hull_meV_per_atom": 18, "magnetic_order": "none"}, "notes_on_the_results": {"notes": ["By Löwdin's projections in the DFT code, Pt's d orbitals hold 8.88 electrons, and dxy + dx²−y² − (dxz + dyz)/2 − dz² is −0.01, with z along the axis of Vzz. These counts move charge from anions to cations, so they compare only between sites with like neighbours, and to about 0.03 electron. A positive imbalance makes Vzz more positive, but uneven p orbitals, which aren't counted, often outweigh it.", "The gradient at Pt is what is left of large parts that cancel.", "At Rh, a coarser mesh of k-points may change the gradient by up to a quarter, or by 0.04 × 10²¹ V/m² where it is small.", "The remaining notes are on the crystal's structure and ground state.", "Another structure of this formula, one from OQMD in space group Pnma, lies 14 meV per atom below the crystal."]}, "run_times": {"this_property": ["r²SCAN single point with electric field gradients (3 atoms, 24,696 k-points): 2.1 min on 4 vCPUs (Intel Xeon).", "r²SCAN single point with electric field gradients on a coarser k-mesh as a check (3 atoms, 9,000 k-points): 44 s on 4 vCPUs (Intel Xeon).", "r²SCAN single point (3 atoms, 4,608 k-points): 30 s on 4 vCPUs (Intel Xeon).", "Together these used 13 vCPU-minutes."]}}